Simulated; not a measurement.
{"formula": "C9H11ClCu2O10", "space_group": "Cmcm", "property": "one free layer's structure and bands, and the energy to peel it off the crystal", "method": {"name": "r²SCAN+rVV10, with HSE06 for the gap that is marked so", "program": "dft", "known_error": "Layers with moments or a Hubbard U are all but untested against measurement, and in our tests of r²SCAN+rVV10 on others its exfoliation energies lay within the wide scatter of measurements for three crystals and 35% under the one measurement for a fourth, the gaps of 11 monolayers were on average a fifth narrower than tunnelling spectra give on a substrate (which itself narrows them), and the ionisation energies of three dichalcogenides were within 0.15 eV of the usual values on a substrate, so that with the narrow gaps their affinities came out 0.4 to 0.6 eV too large, while wide-gap BN's ionisation energy was 1.5 eV too small. Those tests were all without HSE06."}, "notes": ["Energies are for each Å² that the layer has in the crystal.", "The layers touch through hydrogen atoms and may be held by hydrogen bonds, which hold none of the crystals in our tests.", "Here k is in the reciprocal vectors of the layer's cell.", "The layer's values leave out spin–orbit coupling.", "The free layer keeps the order of spins that it has within the crystal, though the crystal as a whole is antiferromagnetic, and no other was tried.", "The shortest contact between the crystal's layers is H–O.", "The layer was relaxed with about 14 Å of vacuum between its images, keeping its symmetry, and wasn't tested for distortions or unstable vibrations.", "The space group and the ground state are the bulk crystal's, as are the sizes of the errors in the later notes, though their warnings about the method hold for the layer too.", "The remaining notes are on the crystal's structure and ground state.", "r²SCAN binds monovalent Cu in oxides too weakly against divalent Cu and the metal, by about 0.1 eV for each Cu atom in our test against measurement. So it makes Cu₂O unstable against CuO and Cu, though the real one is stable. r²SCAN binds monovalent Cu in halides too weakly against divalent Cu and the metal, by 0.3 to 0.5 eV for each Cu atom in our tests against measurement. So it makes the real CuCl, CuBr and CuI unstable, and halides with less Cu too stable.", "Without a U, the gap in r²SCAN+rVV10 of a compound with moments on an open d shell can be several times too narrow.", "r²SCAN+rVV10 can choose the wrong magnetic order, or give one to a crystal that really has none."], "caution": "Some of these results are doubtful; see the notes after them.", "structure": {"free_layer": {"layer_group_in_its_standard_setting": "p11m", "cell": {"a": 9.801, "b": 9.68, "gamma": 82.46}, "columns": ["element", "x", "y", "height_Å", "moment_within_its_sphere_μB"], "atoms": [["Cu", 0.2356, 0.0066, 0.0, 0.67], ["Cu", 0.8846, 0.7272, 0.0, -0.67], ["H", 0.367, 0.9906, -2.347, 0.0], ["H", 0.8018, 0.9214, -1.672, 0.0], ["H", 0.9431, 0.9529, -1.167, 0.0], ["H", 0.4635, 0.0035, -1.132, 0.0], ["H", 0.2042, 0.4219, 0.0, 0.0], ["H", 0.4358, 0.7668, 0.0, 0.0], ["H", 0.6455, 0.3505, 0.0, 0.0], ["H", 0.4635, 0.0035, 1.132, 0.0], ["H", 0.9431, 0.9529, 1.167, 0.0], ["H", 0.8018, 0.9214, 1.672, 0.0], ["H", 0.367, 0.9906, 2.347, 0.0], ["C", 0.1726, 0.7003, 0.0, 0.01], ["C", 0.3019, 0.4623, 0.0, 0.0], ["C", 0.3049, 0.6057, 0.0, 0.0], ["C", 0.4142, 0.2176, 0.0, 0.0], ["C", 0.4237, 0.3702, 0.0, 0.01], ["C", 0.4307, 0.6566, 0.0, 0.0], ["C", 0.5502, 0.4211, 0.0, 0.0], ["C", 0.5525, 0.5649, 0.0, 0.0], ["C", 0.6833, 0.6238, 0.0, 0.01], ["O", 0.8949, 0.8781, -1.528, -0.01], ["O", 0.395, 0.9482, -1.503, 0.01], ["O", 0.0661, 0.6393, 0.0, -0.04], ["O", 0.165, 0.8312, 0.0, 0.03], ["O", 0.2911, 0.188, 0.0, 0.07], ["O", 0.5204, 0.1292, 0.0, 0.0], ["O", 0.6833, 0.7566, 0.0, -0.07], ["O", 0.7981, 0.5478, 0.0, -0.07], ["O", 0.395, 0.9482, 1.503, 0.01], ["O", 0.8949, 0.8781, 1.528, -0.01], ["Cl", 0.0146, 0.1137, 0.0, 0.08]], "relaxed_in": "r²SCAN+rVV10"}, "bulk_crystal": {"cell": {"a": 14.148, "b": 14.689, "c": 7.181}, "sites": [["Cu", "8g", 0.1532, 0.1103, 0.25], ["H", "4c", 0, 0.6213, 0.25], ["H", "8g", 0.1507, 0.367, 0.25], ["H", "16h", 0.0959, 0.0957, 0.578], ["H", "16h", 0.2021, 0.0743, 0.5836], ["C", "4c", 0, 0.2562, 0.25], ["C", "4c", 0, 0.3582, 0.25], ["C", "4c", 0, 0.5476, 0.25], ["C", "8g", 0.0853, 0.4054, 0.25], ["C", "8g", 0.0853, 0.5003, 0.25], ["C", "8g", 0.1741, 0.5542, 0.25], ["O", "8g", 0.08, 0.2191, 0.25], ["O", "8g", 0.1741, 0.6377, 0.25], ["O", "8g", 0.2544, 0.5083, 0.25], ["O", "16h", 0.1561, 0.1144, 0.5229], ["Cl", "4c", 0, -0.0168, 0.25]], "relaxed_in": "r²SCAN+rVV10", "starting_structure": "a measured one from the Crystallography Open Database"}}, "values": {"exfoliation_energy_meV_per_Å2": null, "layer_band_gap_eV": null, "layer_spacing_in_the_crystal_Å": 3.59, "shortest_contact_between_layers_Å": 1.81}, "ground_state": {"method": "r²SCAN+rVV10", "program": "dft", "energy_above_hull_meV_per_atom": 138, "magnetic_order": "antiferromagnetic"}, "notes_on_the_results": {"notes": ["As the free layer relaxes it breaks or forms bonds (Cl–Cu goes from 2.86 to 4.11 Å), so it's no longer the crystal's layer. The state of the free layer is in doubt, since its cell was still changing at our limit on its steps. So the relaxed layer's figures are unreliable, and none is given as a value. Its structure is given as its runs left it.", "The layer changes its shape when it's freed, with atoms moving by up to 2.4 Å.", "The layer's gap comes out indirect, with its valence top at k = (0.5, 0) and its conduction bottom at Γ, but by under 0.1 eV, too little for the method to settle.", "In HSE06, by the DFT code, at the same positions and without spin–orbit coupling, the layer's gap is 3.75 eV. The crystal's gap in HSE06 is 4.00 eV.", "Another pattern of opposed spins may be lower in the crystal.", "The remaining notes are on the crystal's structure and ground state.", "The crystal's relaxation moved far from the starting structure."]}, "run_times": {"this_property": ["r²SCAN+rVV10 single point, 18 runs (spin-polarised): from 34 s (33 atoms, 9 k-points, cell with vacuum) to 64 s (66 atoms, 36 k-points) on 16 vCPUs (AMD EPYC), summing to 14 min.", "r²SCAN+rVV10 relaxation in a fixed cell, 16 runs (spin-polarised): from 61 s (33 atoms, 9 k-points, cell with vacuum, 8 steps) to 4.5 min (66 atoms, 36 k-points, 19 steps) on 16 vCPUs (AMD EPYC), summing to 35 min.", "r²SCAN+rVV10 single point with band energies, 2 runs (33 atoms, 9 k-points, spin-polarised, cell with vacuum): 79 s (bands at 27 k-points) and 86 s (bands at 29 k-points) on 16 vCPUs (AMD EPYC).", "HSE06 single point with band energies, 2 runs (spin-polarised): 60 s (66 atoms, 8 k-points, bands at 1 k-point) and 68 s (33 atoms, 4 k-points, bands at 3 k-points, cell with vacuum) on 32 vCPUs (AMD EPYC).", "Together these used 15 vCPU-hours."]}}